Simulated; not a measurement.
{"material": "amorphous Ga₀.₆Hf₀.₄O₁.₇ on GaN", "family": "amorphous insulators on GaN and silicon carbide", "design": {"channel": "GaN", "host": "Ga", "guest": "Hf", "share": 0.4, "nitrogen": 0}, "what": "one periodic stack of amorphous Ga₀.₆Hf₀.₄O₁.₇ and GaN(0001), with two interfaces", "formula": "Ga146Hf17H18N120O82", "method": "Quenched from the melt with the learned potential PET-MAD, and partly relaxed in r²SCAN with the channel's inner planes held. The barriers use this stack's line-up, HSE06 edges for the channel, and dielectric-dependent PBE0 edges for the vibrating glass. The channel is two mirrored halves, whose backs are capped with hydrogen and face each other across a gap.", "check_against_measurements": {"summary": "Barriers for holes were compared with 18 photoemission values from three groups, mostly of simple oxides on GaN. A change of insulator within one group's values was 0.63 eV off, against 1.03 eV for predicting no change, but among the metal oxides alone it was hardly better than predicting no change. Barriers for electrons failed the same check (1.6 eV off, no better than no change), and oxynitrides, the interface's own dipole and the other properties are unchecked.", "properties": {"barrier for holes": {"bar": "missed, with an error in a change of 0.63 eV, where 0.5 was allowed and predicting no change gives 1.03", "least_change_taken_as_resolved": "0.65 eV"}}, "failed": {"barrier for electrons": "an error in a change of 1.63 eV, against a bar of 0.50 and 1.60 for predicting no change"}}, "known_limit": "Against 12 measured cases on GaN and SiC, ten of this method's conduction edges were within about 0.8 eV, as often high as low. MgO's was about 3 eV too low, and that of an oxide of Al and Ti 1.5 eV too high. So a change in the barrier for electrons between insulators was no better than predicting none.", "caveats": ["By our own rule, a cell is partly crystallised if its cations' strongest Bragg peak is over half a perfect crystal's. Glassy ones have 0.15 to 0.4 of it, and some lie between.", "The hybrid's gaps of these glasses can miss those of real films by about 2 eV either way. Silica's is 9.9 eV against a measured 8.9 (Afanas'ev and Stesmans, 2000), and MgO's barriers on GaN are 2.3 eV for holes and 0.1 for electrons, against a measured 1.2 and 2.8 (Supardan and colleagues, 2019)."], "against_photoemission": "This very pair wasn't compared. In the check's Ga₂O₃ on GaN, the insulator's conduction edge over the channel's valence edge is 0.38 eV below one group's measured value, and the barrier for holes is within 0.1 eV of one group's measured value. This design may miss by another amount.", "quench_ps": 13.8, "partly_crystallised": false, "strongest_bragg_peak_of_the_cations": 0.244, "barriers_ev": {"electrons": 1.358, "holes": 0.817}, "r2scan_gap_at_one_k_point_ev": 1.751, "largest_force_left_ev_angstrom": 0.027, "structure_from_learned_potential": {"lattice_angstrom": [[9.567, 5.524, 0.0], [-9.567, 5.524, 0.0], [0.0, 0.0, 45.336]], "sites_fractional": [["Ga", 0.0019, 0.4983, 0.6189], ["Ga", 0.1727, 0.8411, 0.6205], ["Ga", 0.0027, 0.0042, 0.6168], ["Ga", 0.1689, 0.334, 0.6188], ["Ga", 0.3341, 0.664, 0.6184], ["Ga", 0.3348, 0.1706, 0.6159], ["Ga", 0.5069, 0.501, 0.6183], ["Ga", 0.6707, 0.834, 0.6175], ["Ga", 0.5035, 0.9952, 0.6192], ["Ga", 0.6673, 0.3323, 0.6164], ["Ga", 0.8375, 0.6684, 0.616], ["Ga", 0.8347, 0.1648, 0.6176], ["N", 0.1677, 0.6699, 0.6065], ["N", 0.3387, 0.0022, 0.6054], ["N", 0.1677, 0.1695, 0.6032], ["N", 0.3369, 0.4988, 0.605], ["N", 0.5012, 0.8287, 0.6043], ["N", 0.5034, 0.3343, 0.603], ["N", 0.6705, 0.6691, 0.6035], ["N", 0.8341, 0.9996, 0.6037], ["N", 0.6666, 0.163, 0.6044], ["N", 0.8372, 0.4995, 0.6043], ["N", 0.0076, 0.8386, 0.6045], ["N", 0.0021, 0.3327, 0.6044], ["Ga", 0.1666, 0.6674, 0.5622], ["Ga", 0.334, 0.9997, 0.5618], ["Ga", 0.1665, 0.1675, 0.5608], ["Ga", 0.3339, 0.4995, 0.5617], ["Ga", 0.5002, 0.8327, 0.5614], ["Ga", 0.5006, 0.3339, 0.5607], ["Ga", 0.6667, 0.667, 0.561], ["Ga", 0.8332, 0.9998, 0.5609], ["Ga", 0.6663, 0.1656, 0.5614], ["Ga", 0.8341, 0.4997, 0.5612], ["Ga", 0.0018, 0.8345, 0.5614], ["Ga", 0.0005, 0.3331, 0.5614], ["N", 0.0, 0.5, 0.5475], ["N", 0.1667, 0.8333, 0.5475], ["N", 0.0, 0.0, 0.5475], ["N", 0.1667, 0.3333, 0.5475], ["N", 0.3333, 0.6667, 0.5475], ["N", 0.3333, 0.1667, 0.5475], ["N", 0.5, 0.5, 0.5475], ["N", 0.6667, 0.8333, 0.5475], ["N", 0.5, 0.0, 0.5475], ["N", 0.6667, 0.3333, 0.5475], ["N", 0.8333, 0.6667, 0.5475], ["N", 0.8333, 0.1667, 0.5475], ["Ga", 0.0, 0.5, 0.5043], ["Ga", 0.1667, 0.8333, 0.5043], ["Ga", 0.0, 0.0, 0.5043], ["Ga", 0.1667, 0.3333, 0.5043], ["Ga", 0.3333, 0.6667, 0.5043], ["Ga", 0.3333, 0.1667, 0.5043], ["Ga", 0.5, 0.5, 0.5043], ["Ga", 0.6667, 0.8333, 0.5043], ["Ga", 0.5, 0.0, 0.5043], ["Ga", 0.6667, 0.3333, 0.5043], ["Ga", 0.8333, 0.6667, 0.5043], ["Ga", 0.8333, 0.1667, 0.5043], ["N", 0.1667, 0.6667, 0.4902], ["N", 0.3333, 1.0, 0.4902], ["N", 0.1667, 0.1667, 0.4902], ["N", 0.3333, 0.5, 0.4902], ["N", 0.5, 0.8333, 0.4902], ["N", 0.5, 0.3333, 0.4902], ["N", 0.6667, 0.6667, 0.4902], ["N", 0.8333, 1.0, 0.4902], ["N", 0.6667, 0.1667, 0.4902], ["N", 0.8333, 0.5, 0.4902], ["N", 0.0, 0.8333, 0.4902], ["N", 1.0, 0.3333, 0.4902], ["Ga", 0.1667, 0.6667, 0.447], ["Ga", 0.3333, 1.0, 0.447], ["Ga", 0.1667, 0.1667, 0.447], ["Ga", 0.3333, 0.5, 0.447], ["Ga", 0.5, 0.8333, 0.447], ["Ga", 0.5, 0.3333, 0.447], ["Ga", 0.6667, 0.6667, 0.447], ["Ga", 0.8333, 1.0, 0.447], ["Ga", 0.6667, 0.1667, 0.447], ["Ga", 0.8333, 0.5, 0.447], ["Ga", 0.0, 0.8333, 0.447], ["Ga", 1.0, 0.3333, 0.447], ["N", 0.0, 0.5, 0.4329], ["N", 0.1667, 0.8333, 0.4329], ["N", 0.0, 0.0, 0.4329], ["N", 0.1667, 0.3333, 0.4329], ["N", 0.3333, 0.6667, 0.4329], ["N", 0.3333, 0.1667, 0.4329], ["N", 0.5, 0.5, 0.4329], ["N", 0.6667, 0.8333, 0.4329], ["N", 0.5, 0.0, 0.4329], ["N", 0.6667, 0.3333, 0.4329], ["N", 0.8333, 0.6667, 0.4329], ["N", 0.8333, 0.1667, 0.4329], ["Ga", 0.0, 0.5, 0.3897], ["Ga", 0.1667, 0.8333, 0.3897], ["Ga", 0.0, 0.0, 0.3897], ["Ga", 0.1667, 0.3333, 0.3897], ["Ga", 0.3333, 0.6667, 0.3897], ["Ga", 0.3333, 0.1667, 0.3897], ["Ga", 0.5, 0.5, 0.3897], ["Ga", 0.6667, 0.8333, 0.3897], ["Ga", 0.5, 0.0, 0.3897], ["Ga", 0.6667, 0.3333, 0.3897], ["Ga", 0.8333, 0.6667, 0.3897], ["Ga", 0.8333, 0.1667, 0.3897], ["N", 0.1667, 0.6667, 0.3756], ["N", 0.3333, 1.0, 0.3756], ["N", 0.1667, 0.1667, 0.3756], ["N", 0.3333, 0.5, 0.3756], ["N", 0.5, 0.8333, 0.3756], ["N", 0.5, 0.3333, 0.3756], ["N", 0.6667, 0.6667, 0.3756], ["N", 0.8333, 1.0, 0.3756], ["N", 0.6667, 0.1667, 0.3756], ["N", 0.8333, 0.5, 0.3756], ["N", 0.0, 0.8333, 0.3756], ["N", 1.0, 0.3333, 0.3756], ["H", 0.3333, 1.0, 0.3531], ["H", 0.1667, 0.1667, 0.3531], ["H", 0.3333, 0.5, 0.3531], ["H", 0.5, 0.8333, 0.3531], ["H", 0.6667, 0.6667, 0.3531], ["H", 0.6667, 0.1667, 0.3531], ["H", 0.8333, 0.5, 0.3531], ["H", 0.0, 0.8333, 0.3531], ["H", 1.0, 0.3333, 0.3531], ["Ga", 0.9996, 0.4946, 0.9998], ["Ga", 0.1655, 0.828, 0.9975], ["Ga", 0.001, 0.9959, 0.9988], ["Ga", 0.1659, 0.3294, 0.9989], ["Ga", 0.3329, 0.6632, 0.0001], ["Ga", 0.328, 0.161, 0.0009], ["Ga", 0.5019, 0.5002, 0.9991], ["Ga", 0.6673, 0.8321, 0.0009], ["Ga", 0.497, 0.9962, 0.0034], ["Ga", 0.6635, 0.3269, 0.9995], ["Ga", 0.834, 0.6614, 0.0026], ["Ga", 0.8357, 0.1643, 0.9988], ["N", 0.1659, 0.6634, 0.0133], ["N", 0.3281, 0.994, 0.0149], ["N", 0.1646, 0.1648, 0.0141], ["N", 0.3331, 0.4967, 0.0136], ["N", 0.4991, 0.8292, 0.0148], ["N", 0.4983, 0.3308, 0.0132], ["N", 0.6669, 0.665, 0.0148], ["N", 0.8351, 0.9975, 0.0136], ["N", 0.6678, 0.1636, 0.0141], ["N", 0.8311, 0.4913, 0.0144], ["N", 0.0013, 0.829, 0.0141], ["N", 0.0018, 0.331, 0.0142], ["Ga", 0.1665, 0.6669, 0.0567], ["Ga", 0.3316, 0.9987, 0.0575], ["Ga", 0.1661, 0.1668, 0.057], ["Ga", 0.3331, 0.4992, 0.0568], ["Ga", 0.4998, 0.8322, 0.0577], ["Ga", 0.5, 0.3334, 0.0568], ["Ga", 0.6663, 0.6663, 0.0575], ["Ga", 0.8342, 0.0001, 0.0568], ["Ga", 0.6679, 0.1671, 0.0572], ["Ga", 0.8332, 0.4983, 0.0574], ["Ga", 0.0012, 0.8335, 0.057], ["Ga", 0.0007, 0.3332, 0.0569], ["N", 0.0, 0.5, 0.0714], ["N", 0.1667, 0.8333, 0.0714], ["N", 0.0, 0.0, 0.0714], ["N", 0.1667, 0.3333, 0.0714], ["N", 0.3333, 0.6667, 0.0714], ["N", 0.3333, 0.1667, 0.0714], ["N", 0.5, 0.5, 0.0714], ["N", 0.6667, 0.8333, 0.0714], ["N", 0.5, 0.0, 0.0714], ["N", 0.6667, 0.3333, 0.0714], ["N", 0.8333, 0.6667, 0.0714], ["N", 0.8333, 0.1667, 0.0714], ["Ga", 0.0, 0.5, 0.1146], ["Ga", 0.1667, 0.8333, 0.1146], ["Ga", 0.0, 0.0, 0.1146], ["Ga", 0.1667, 0.3333, 0.1146], ["Ga", 0.3333, 0.6667, 0.1146], ["Ga", 0.3333, 0.1667, 0.1146], ["Ga", 0.5, 0.5, 0.1146], ["Ga", 0.6667, 0.8333, 0.1146], ["Ga", 0.5, 0.0, 0.1146], ["Ga", 0.6667, 0.3333, 0.1146], ["Ga", 0.8333, 0.6667, 0.1146], ["Ga", 0.8333, 0.1667, 0.1146], ["N", 0.1667, 0.6667, 0.1287], ["N", 0.3333, 1.0, 0.1287], ["N", 0.1667, 0.1667, 0.1287], ["N", 0.3333, 0.5, 0.1287], ["N", 0.5, 0.8333, 0.1287], ["N", 0.5, 0.3333, 0.1287], ["N", 0.6667, 0.6667, 0.1287], ["N", 0.8333, 1.0, 0.1287], ["N", 0.6667, 0.1667, 0.1287], ["N", 0.8333, 0.5, 0.1287], ["N", 0.0, 0.8333, 0.1287], ["N", 1.0, 0.3333, 0.1287], ["Ga", 0.1667, 0.6667, 0.1719], ["Ga", 0.3333, 1.0, 0.1719], ["Ga", 0.1667, 0.1667, 0.1719], ["Ga", 0.3333, 0.5, 0.1719], ["Ga", 0.5, 0.8333, 0.1719], ["Ga", 0.5, 0.3333, 0.1719], ["Ga", 0.6667, 0.6667, 0.1719], ["Ga", 0.8333, 1.0, 0.1719], ["Ga", 0.6667, 0.1667, 0.1719], ["Ga", 0.8333, 0.5, 0.1719], ["Ga", 0.0, 0.8333, 0.1719], ["Ga", 1.0, 0.3333, 0.1719], ["N", 0.0, 0.5, 0.186], ["N", 0.1667, 0.8333, 0.186], ["N", 0.0, 0.0, 0.186], ["N", 0.1667, 0.3333, 0.186], ["N", 0.3333, 0.6667, 0.186], ["N", 0.3333, 0.1667, 0.186], ["N", 0.5, 0.5, 0.186], ["N", 0.6667, 0.8333, 0.186], ["N", 0.5, 0.0, 0.186], ["N", 0.6667, 0.3333, 0.186], ["N", 0.8333, 0.6667, 0.186], ["N", 0.8333, 0.1667, 0.186], ["Ga", 0.0, 0.5, 0.2291], ["Ga", 0.1667, 0.8333, 0.2291], ["Ga", 0.0, 0.0, 0.2291], ["Ga", 0.1667, 0.3333, 0.2291], ["Ga", 0.3333, 0.6667, 0.2291], ["Ga", 0.3333, 0.1667, 0.2291], ["Ga", 0.5, 0.5, 0.2291], ["Ga", 0.6667, 0.8333, 0.2291], ["Ga", 0.5, 0.0, 0.2291], ["Ga", 0.6667, 0.3333, 0.2291], ["Ga", 0.8333, 0.6667, 0.2291], ["Ga", 0.8333, 0.1667, 0.2291], ["N", 0.1667, 0.6667, 0.2433], ["N", 0.3333, 1.0, 0.2433], ["N", 0.1667, 0.1667, 0.2433], ["N", 0.3333, 0.5, 0.2433], ["N", 0.5, 0.8333, 0.2433], ["N", 0.5, 0.3333, 0.2433], ["N", 0.6667, 0.6667, 0.2433], ["N", 0.8333, 1.0, 0.2433], ["N", 0.6667, 0.1667, 0.2433], ["N", 0.8333, 0.5, 0.2433], ["N", 0.0, 0.8333, 0.2433], ["N", 1.0, 0.3333, 0.2433], ["H", 0.3333, 1.0, 0.2658], ["H", 0.1667, 0.1667, 0.2658], ["H", 0.3333, 0.5, 0.2658], ["H", 0.5, 0.8333, 0.2658], ["H", 0.6667, 0.6667, 0.2658], ["H", 0.6667, 0.1667, 0.2658], ["H", 0.8333, 0.5, 0.2658], ["H", 0.0, 0.8333, 0.2658], ["H", 1.0, 0.3333, 0.2658], ["O", 0.1405, 0.876, 0.8844], ["O", 0.9966, 0.4625, 0.6598], ["O", 0.373, 0.4059, 0.9002], ["O", 0.0802, 0.3049, 0.7669], ["O", 0.6822, 0.8426, 0.6596], ["Ga", 0.5151, 0.5227, 0.7222], ["O", 0.9517, 0.1339, 0.8268], ["O", 0.8682, 0.8176, 0.9113], ["O", 0.6867, 0.5443, 0.7077], ["Hf", 0.7944, 0.9337, 0.8263], ["Hf", 0.9952, 0.309, 0.9305], ["Ga", 0.5733, 0.1034, 0.8261], ["O", 0.6254, 0.0224, 0.915], ["O", 0.5154, 0.4584, 0.8144], ["Ga", 0.2522, 0.0405, 0.7788], ["O", 0.8526, 0.6919, 0.6556], ["Hf", 0.0575, 0.1249, 0.8656], ["Ga", 0.5083, 0.3259, 0.6755], ["Ga", 0.6964, 0.2232, 0.7398], ["O", 0.3308, 0.2086, 0.6551], ["O", 0.7749, 0.5282, 0.8014], ["Hf", 0.7042, 0.6894, 0.936], ["O", 0.6494, 0.3086, 0.9572], ["O", 0.3274, 0.1352, 0.9607], ["O", 0.4496, 0.1452, 0.6975], ["O", 0.4515, 0.6413, 0.8415], ["O", 0.0277, 0.7834, 0.8157], ["Ga", 0.0033, 0.788, 0.682], ["O", 0.8127, 0.631, 0.9626], ["Hf", 0.4991, 0.6252, 0.7963], ["O", 0.9352, 0.3743, 0.8158], ["O", 0.1238, 0.4176, 0.8553], ["O", 0.808, 0.3444, 0.7117], ["O", 0.7885, 0.2083, 0.773], ["O", 0.1682, 0.506, 0.9168], ["Ga", 0.1722, 0.1849, 0.6762], ["O", 0.5331, 0.6927, 0.9108], ["Hf", 0.3638, 0.237, 0.8845], ["O", 0.4027, 0.3479, 0.7065], ["O", 0.8621, 0.3578, 0.9078], ["Hf", 0.9271, 0.731, 0.881], ["O", 0.2057, 0.711, 0.7721], ["Ga", 0.5809, 0.7027, 0.8715], ["O", 0.4647, 0.9925, 0.8578], ["Hf", 0.3371, 0.4955, 0.9333], ["Ga", 0.8075, 0.3825, 0.791], ["Ga", 0.5354, 0.3654, 0.782], ["O", 0.8675, 0.5188, 0.8592], ["O", 0.8546, 0.053, 0.7166], ["O", 0.8356, 0.987, 0.7746], ["O", 0.2827, 0.9767, 0.7391], ["O", 0.6686, 0.3676, 0.7545], ["Hf", 0.9233, 0.3625, 0.8629], ["O", 0.6647, 0.3191, 0.6572], ["O", 0.1933, 0.5119, 0.7184], ["O", 0.9356, 0.9225, 0.8543], ["Hf", 0.8509, 0.5588, 0.7329], ["Hf", 0.1393, 0.4995, 0.7601], ["O", 0.8665, 0.1828, 0.9596], ["O", 0.9665, 0.2145, 0.8901], ["O", 0.8182, 0.1541, 0.6587], ["O", 0.3844, 0.0944, 0.9106], ["Ga", 0.7016, 0.6789, 0.679], ["O", 0.9959, 0.4927, 0.9585], ["O", 0.1691, 0.8173, 0.9558], ["O", 0.2448, 0.1945, 0.8491], ["Ga", 0.2587, 0.5651, 0.8376], ["Hf", 0.3743, 0.866, 0.7519], ["Ga", 0.9484, 0.2295, 0.7944], ["Ga", 0.1856, 0.7795, 0.8088], ["O", 0.6562, 0.827, 0.9597], ["O", 0.0825, 0.0111, 0.7729], ["O", 0.5071, 0.5264, 0.9586], ["O", 0.8862, 0.8459, 0.6993], ["O", 0.3719, 0.8253, 0.7078], ["O", 0.6125, 0.2699, 0.8092], ["Hf", 0.5059, 0.8515, 0.9364], ["Ga", 0.8703, 0.7181, 0.794], ["O", 0.2346, 0.7229, 0.8427], ["O", 0.3748, 0.2197, 0.7656], ["O", 0.0067, 0.0464, 0.6567], ["O", 0.508, 0.7917, 0.7682], ["O", 0.7343, 0.1866, 0.8538], ["O", 0.4887, 0.993, 0.9626], ["Ga", 0.3322, 0.1663, 0.7259], ["O", 0.1534, 0.1198, 0.9036], ["O", 0.5132, 0.5178, 0.7614], ["O", 0.5572, 0.5058, 0.657], ["O", 0.1774, 0.3423, 0.9574], ["Ga", 0.294, 0.8587, 0.8749], ["O", 0.9513, 0.4924, 0.7611], ["Hf", 0.948, 0.9626, 0.7404], ["O", 0.1468, 0.1024, 0.7123], ["Ga", 0.1579, 0.6626, 0.9328], ["O", 0.7201, 0.7515, 0.8039], ["O", 0.6431, 0.9917, 0.8108], ["O", 0.5745, 0.0365, 0.7436], ["Ga", 0.358, 0.9613, 0.6848], ["O", 0.3395, 0.671, 0.9586], ["O", 0.7124, 0.5422, 0.9102], ["Ga", 0.4744, 0.7777, 0.6814], ["Hf", 0.8213, 0.4804, 0.9336], ["O", 0.1805, 0.8781, 0.6628], ["O", 0.1681, 0.3403, 0.6609], ["O", 0.2862, 0.5471, 0.7961], ["Ga", 0.6688, 0.9813, 0.7704], ["O", 0.0335, 0.9885, 0.96], ["O", 0.711, 0.6523, 0.86], ["O", 0.5493, 0.6825, 0.7016], ["O", 0.4774, 0.9385, 0.6586], ["Ga", 0.6363, 0.0319, 0.8768], ["Ga", 0.4916, 0.1462, 0.9442], ["Ga", 0.82, 0.3127, 0.6737], ["O", 0.8797, 0.7402, 0.7534], ["Ga", 0.1647, 0.4933, 0.6794], ["O", 0.3415, 0.9585, 0.797], ["Ga", 0.8422, 0.0052, 0.6786], ["Hf", 0.6706, 0.4665, 0.8434], ["O", 0.5489, 0.3065, 0.8669], ["Hf", 0.1659, 0.9879, 0.9326], ["O", 0.3208, 0.6411, 0.6594], ["O", 0.3298, 0.7914, 0.9089], ["O", 0.0006, 0.6542, 0.705], ["O", 0.9946, 0.6415, 0.9122], ["O", 0.6741, 0.8944, 0.8628]]}, "structure_after_r2scan": {"lattice_angstrom": [[9.567, 5.524, 0.0], [-9.567, 5.524, 0.0], [0.0, 0.0, 45.336]], "sites_fractional": [["Ga", 0.9988, 0.4995, 0.6194], ["Ga", 0.1697, 0.8429, 0.6212], ["Ga", 0.0006, 0.0066, 0.6175], ["Ga", 0.1668, 0.3362, 0.6194], ["Ga", 0.3312, 0.6656, 0.6191], ["Ga", 0.3323, 0.1726, 0.6166], ["Ga", 0.5051, 0.5034, 0.6185], ["Ga", 0.6708, 0.8363, 0.6178], ["Ga", 0.5011, 0.996, 0.6204], ["Ga", 0.664, 0.3332, 0.6171], ["Ga", 0.8355, 0.6699, 0.617], ["Ga", 0.8331, 0.167, 0.6186], ["N", 0.165, 0.6714, 0.6066], ["N", 0.337, 0.004, 0.606], ["N", 0.166, 0.1716, 0.6035], ["N", 0.3348, 0.5012, 0.6053], ["N", 0.4996, 0.8305, 0.6051], ["N", 0.501, 0.336, 0.6033], ["N", 0.6693, 0.6705, 0.6036], ["N", 0.8333, 0.003, 0.6037], ["N", 0.6643, 0.1641, 0.6049], ["N", 0.8344, 0.5007, 0.6047], ["N", 0.0052, 0.8404, 0.6049], ["N", 0.0004, 0.3347, 0.6047], ["Ga", 0.1661, 0.6676, 0.5624], ["Ga", 0.334, 0.0001, 0.5622], ["Ga", 0.1663, 0.1678, 0.561], ["Ga", 0.3335, 0.4998, 0.562], ["Ga", 0.5, 0.8329, 0.5618], ["Ga", 0.5003, 0.3341, 0.5609], ["Ga", 0.6667, 0.6672, 0.5611], ["Ga", 0.8333, 0.0005, 0.5611], ["Ga", 0.666, 0.1656, 0.5618], ["Ga", 0.8338, 0.5, 0.5615], ["Ga", 0.0015, 0.8347, 0.5617], ["Ga", 0.0002, 0.3333, 0.5617], ["N", 0.0, 0.5, 0.5475], ["N", 0.1667, 0.8333, 0.5475], ["N", 0.0, 0.0, 0.5475], ["N", 0.1667, 0.3333, 0.5475], ["N", 0.3333, 0.6667, 0.5475], ["N", 0.3333, 0.1667, 0.5475], ["N", 0.5, 0.5, 0.5475], ["N", 0.6667, 0.8333, 0.5475], ["N", 0.5, 0.0, 0.5475], ["N", 0.6667, 0.3333, 0.5475], ["N", 0.8333, 0.6667, 0.5475], ["N", 0.8333, 0.1667, 0.5475], ["Ga", 0.0, 0.5, 0.5043], ["Ga", 0.1667, 0.8333, 0.5043], ["Ga", 0.0, 0.0, 0.5043], ["Ga", 0.1667, 0.3333, 0.5043], ["Ga", 0.3333, 0.6667, 0.5043], ["Ga", 0.3333, 0.1667, 0.5043], ["Ga", 0.5, 0.5, 0.5043], ["Ga", 0.6667, 0.8333, 0.5043], ["Ga", 0.5, 0.0, 0.5043], ["Ga", 0.6667, 0.3333, 0.5043], ["Ga", 0.8333, 0.6667, 0.5043], ["Ga", 0.8333, 0.1667, 0.5043], ["N", 0.1667, 0.6667, 0.4902], ["N", 0.3333, 1.0, 0.4902], ["N", 0.1667, 0.1667, 0.4902], ["N", 0.3333, 0.5, 0.4902], ["N", 0.5, 0.8333, 0.4902], ["N", 0.5, 0.3333, 0.4902], ["N", 0.6667, 0.6667, 0.4902], ["N", 0.8333, 1.0, 0.4902], ["N", 0.6667, 0.1667, 0.4902], ["N", 0.8333, 0.5, 0.4902], ["N", 0.0, 0.8333, 0.4902], ["N", 1.0, 0.3333, 0.4902], ["Ga", 0.1667, 0.6667, 0.447], ["Ga", 0.3333, 1.0, 0.447], ["Ga", 0.1667, 0.1667, 0.447], ["Ga", 0.3333, 0.5, 0.447], ["Ga", 0.5, 0.8333, 0.447], ["Ga", 0.5, 0.3333, 0.447], ["Ga", 0.6667, 0.6667, 0.447], ["Ga", 0.8333, 1.0, 0.447], ["Ga", 0.6667, 0.1667, 0.447], ["Ga", 0.8333, 0.5, 0.447], ["Ga", 0.0, 0.8333, 0.447], ["Ga", 1.0, 0.3333, 0.447], ["N", 0.0, 0.5, 0.4329], ["N", 0.1667, 0.8333, 0.4329], ["N", 0.0, 0.0, 0.4329], ["N", 0.1667, 0.3333, 0.4329], ["N", 0.3333, 0.6667, 0.4329], ["N", 0.3333, 0.1667, 0.4329], ["N", 0.5, 0.5, 0.4329], ["N", 0.6667, 0.8333, 0.4329], ["N", 0.5, 0.0, 0.4329], ["N", 0.6667, 0.3333, 0.4329], ["N", 0.8333, 0.6667, 0.4329], ["N", 0.8333, 0.1667, 0.4329], ["Ga", 0.0, 0.5, 0.3897], ["Ga", 0.1667, 0.8333, 0.3897], ["Ga", 0.0, 0.0, 0.3897], ["Ga", 0.1667, 0.3333, 0.3897], ["Ga", 0.3333, 0.6667, 0.3897], ["Ga", 0.3333, 0.1667, 0.3897], ["Ga", 0.5, 0.5, 0.3897], ["Ga", 0.6667, 0.8333, 0.3897], ["Ga", 0.5, 0.0, 0.3897], ["Ga", 0.6667, 0.3333, 0.3897], ["Ga", 0.8333, 0.6667, 0.3897], ["Ga", 0.8333, 0.1667, 0.3897], ["N", 0.1667, 0.6667, 0.3756], ["N", 0.3333, 1.0, 0.3756], ["N", 0.1667, 0.1667, 0.3756], ["N", 0.3333, 0.5, 0.3756], ["N", 0.5, 0.8333, 0.3756], ["N", 0.5, 0.3333, 0.3756], ["N", 0.6667, 0.6667, 0.3756], ["N", 0.8333, 1.0, 0.3756], ["N", 0.6667, 0.1667, 0.3756], ["N", 0.8333, 0.5, 0.3756], ["N", 0.0, 0.8333, 0.3756], ["N", 1.0, 0.3333, 0.3756], ["H", 0.3333, 1.0, 0.3531], ["H", 0.1667, 0.1667, 0.3531], ["H", 0.3333, 0.5, 0.3531], ["H", 0.5, 0.8333, 0.3531], ["H", 0.6667, 0.6667, 0.3531], ["H", 0.6667, 0.1667, 0.3531], ["H", 0.8333, 0.5, 0.3531], ["H", 0.0, 0.8333, 0.3531], ["H", 1.0, 0.3333, 0.3531], ["Ga", 0.998, 0.4961, 0.9998], ["Ga", 0.1655, 0.8297, 0.9976], ["Ga", 0.002, 0.9979, 0.9991], ["Ga", 0.1657, 0.3314, 0.9993], ["Ga", 0.3338, 0.666, 0.0006], ["Ga", 0.3297, 0.1622, 0.0003], ["Ga", 0.5006, 0.5018, 0.9995], ["Ga", 0.6671, 0.8345, 0.0007], ["Ga", 0.4958, 0.9971, 0.0043], ["Ga", 0.6625, 0.327, 0.9992], ["Ga", 0.833, 0.6633, 0.0025], ["Ga", 0.8354, 0.1658, 0.999], ["N", 0.1654, 0.6646, 0.0133], ["N", 0.3268, 0.995, 0.0153], ["N", 0.1664, 0.1672, 0.014], ["N", 0.3325, 0.4985, 0.0139], ["N", 0.4998, 0.8308, 0.0153], ["N", 0.4987, 0.3325, 0.0131], ["N", 0.6664, 0.6671, 0.0147], ["N", 0.8356, 0.9993, 0.0136], ["N", 0.6677, 0.165, 0.0143], ["N", 0.8297, 0.4928, 0.0142], ["N", 0.0012, 0.83, 0.0141], ["N", 0.0015, 0.3329, 0.0143], ["Ga", 0.1664, 0.667, 0.0566], ["Ga", 0.3311, 0.9989, 0.0576], ["Ga", 0.1666, 0.1671, 0.0569], ["Ga", 0.3329, 0.4994, 0.0569], ["Ga", 0.5001, 0.8324, 0.0579], ["Ga", 0.5, 0.3334, 0.0566], ["Ga", 0.6663, 0.6668, 0.0574], ["Ga", 0.8342, 0.0003, 0.0567], ["Ga", 0.6681, 0.1675, 0.0573], ["Ga", 0.8328, 0.4984, 0.0572], ["Ga", 0.0011, 0.8335, 0.0569], ["Ga", 0.0006, 0.3335, 0.0569], ["N", 0.0, 0.5, 0.0714], ["N", 0.1667, 0.8333, 0.0714], ["N", 0.0, 0.0, 0.0714], ["N", 0.1667, 0.3333, 0.0714], ["N", 0.3333, 0.6667, 0.0714], ["N", 0.3333, 0.1667, 0.0714], ["N", 0.5, 0.5, 0.0714], ["N", 0.6667, 0.8333, 0.0714], ["N", 0.5, 0.0, 0.0714], ["N", 0.6667, 0.3333, 0.0714], ["N", 0.8333, 0.6667, 0.0714], ["N", 0.8333, 0.1667, 0.0714], ["Ga", 0.0, 0.5, 0.1146], ["Ga", 0.1667, 0.8333, 0.1146], ["Ga", 0.0, 0.0, 0.1146], ["Ga", 0.1667, 0.3333, 0.1146], ["Ga", 0.3333, 0.6667, 0.1146], ["Ga", 0.3333, 0.1667, 0.1146], ["Ga", 0.5, 0.5, 0.1146], ["Ga", 0.6667, 0.8333, 0.1146], ["Ga", 0.5, 0.0, 0.1146], ["Ga", 0.6667, 0.3333, 0.1146], ["Ga", 0.8333, 0.6667, 0.1146], ["Ga", 0.8333, 0.1667, 0.1146], ["N", 0.1667, 0.6667, 0.1287], ["N", 0.3333, 1.0, 0.1287], ["N", 0.1667, 0.1667, 0.1287], ["N", 0.3333, 0.5, 0.1287], ["N", 0.5, 0.8333, 0.1287], ["N", 0.5, 0.3333, 0.1287], ["N", 0.6667, 0.6667, 0.1287], ["N", 0.8333, 1.0, 0.1287], ["N", 0.6667, 0.1667, 0.1287], ["N", 0.8333, 0.5, 0.1287], ["N", 0.0, 0.8333, 0.1287], ["N", 1.0, 0.3333, 0.1287], ["Ga", 0.1667, 0.6667, 0.1719], ["Ga", 0.3333, 1.0, 0.1719], ["Ga", 0.1667, 0.1667, 0.1719], ["Ga", 0.3333, 0.5, 0.1719], ["Ga", 0.5, 0.8333, 0.1719], ["Ga", 0.5, 0.3333, 0.1719], ["Ga", 0.6667, 0.6667, 0.1719], ["Ga", 0.8333, 1.0, 0.1719], ["Ga", 0.6667, 0.1667, 0.1719], ["Ga", 0.8333, 0.5, 0.1719], ["Ga", 0.0, 0.8333, 0.1719], ["Ga", 1.0, 0.3333, 0.1719], ["N", 0.0, 0.5, 0.186], ["N", 0.1667, 0.8333, 0.186], ["N", 0.0, 0.0, 0.186], ["N", 0.1667, 0.3333, 0.186], ["N", 0.3333, 0.6667, 0.186], ["N", 0.3333, 0.1667, 0.186], ["N", 0.5, 0.5, 0.186], ["N", 0.6667, 0.8333, 0.186], ["N", 0.5, 0.0, 0.186], ["N", 0.6667, 0.3333, 0.186], ["N", 0.8333, 0.6667, 0.186], ["N", 0.8333, 0.1667, 0.186], ["Ga", 0.0, 0.5, 0.2291], ["Ga", 0.1667, 0.8333, 0.2291], ["Ga", 0.0, 0.0, 0.2291], ["Ga", 0.1667, 0.3333, 0.2291], ["Ga", 0.3333, 0.6667, 0.2291], ["Ga", 0.3333, 0.1667, 0.2291], ["Ga", 0.5, 0.5, 0.2291], ["Ga", 0.6667, 0.8333, 0.2291], ["Ga", 0.5, 0.0, 0.2291], ["Ga", 0.6667, 0.3333, 0.2291], ["Ga", 0.8333, 0.6667, 0.2291], ["Ga", 0.8333, 0.1667, 0.2291], ["N", 0.1667, 0.6667, 0.2433], ["N", 0.3333, 1.0, 0.2433], ["N", 0.1667, 0.1667, 0.2433], ["N", 0.3333, 0.5, 0.2433], ["N", 0.5, 0.8333, 0.2433], ["N", 0.5, 0.3333, 0.2433], ["N", 0.6667, 0.6667, 0.2433], ["N", 0.8333, 1.0, 0.2433], ["N", 0.6667, 0.1667, 0.2433], ["N", 0.8333, 0.5, 0.2433], ["N", 0.0, 0.8333, 0.2433], ["N", 1.0, 0.3333, 0.2433], ["H", 0.3333, 1.0, 0.2658], ["H", 0.1667, 0.1667, 0.2658], ["H", 0.3333, 0.5, 0.2658], ["H", 0.5, 0.8333, 0.2658], ["H", 0.6667, 0.6667, 0.2658], ["H", 0.6667, 0.1667, 0.2658], ["H", 0.8333, 0.5, 0.2658], ["H", 0.0, 0.8333, 0.2658], ["H", 1.0, 0.3333, 0.2658], ["O", 0.1368, 0.8862, 0.8852], ["O", 0.9881, 0.4655, 0.6605], ["O", 0.3667, 0.411, 0.9005], ["O", 0.07, 0.3177, 0.7674], ["O", 0.6938, 0.8479, 0.6589], ["Ga", 0.5064, 0.5364, 0.7222], ["O", 0.9445, 0.148, 0.8283], ["O", 0.858, 0.8142, 0.9105], ["O", 0.6817, 0.5648, 0.7089], ["Hf", 0.7843, 0.9502, 0.828], ["Hf", 0.9912, 0.3168, 0.9313], ["Ga", 0.5722, 0.1235, 0.8278], ["O", 0.6029, 0.045, 0.9174], ["O", 0.5099, 0.4751, 0.8147], ["Ga", 0.2433, 0.0609, 0.7806], ["O", 0.8486, 0.6947, 0.6566], ["Hf", 0.0524, 0.1311, 0.8666], ["Ga", 0.5023, 0.3325, 0.6762], ["Ga", 0.6838, 0.2364, 0.7402], ["O", 0.3269, 0.2147, 0.6557], ["O", 0.7689, 0.5427, 0.8013], ["Hf", 0.6964, 0.6887, 0.9355], ["O", 0.6497, 0.3067, 0.9572], ["O", 0.3336, 0.1345, 0.9604], ["O", 0.4434, 0.1538, 0.6989], ["O", 0.4471, 0.66, 0.8415], ["O", 0.0123, 0.7896, 0.8197], ["Ga", 0.9979, 0.7959, 0.6828], ["O", 0.8079, 0.6356, 0.9626], ["Hf", 0.4917, 0.6411, 0.7965], ["O", 0.9266, 0.3822, 0.8163], ["O", 0.1223, 0.4415, 0.857], ["O", 0.7983, 0.3541, 0.7119], ["O", 0.7779, 0.2218, 0.7731], ["O", 0.1649, 0.5159, 0.9183], ["Ga", 0.1683, 0.1919, 0.6768], ["O", 0.5262, 0.6986, 0.9109], ["Hf", 0.3584, 0.2434, 0.8844], ["O", 0.4004, 0.3589, 0.7071], ["O", 0.8579, 0.3638, 0.9078], ["Hf", 0.9266, 0.7427, 0.879], ["O", 0.1933, 0.7223, 0.7739], ["Ga", 0.575, 0.7139, 0.8716], ["O", 0.4602, 0.0071, 0.8585], ["Hf", 0.3331, 0.501, 0.9337], ["Ga", 0.8023, 0.3959, 0.7915], ["Ga", 0.5303, 0.3834, 0.7822], ["O", 0.859, 0.5282, 0.8594], ["O", 0.8438, 0.059, 0.7172], ["O", 0.8294, 0.0079, 0.7757], ["O", 0.27, 0.9926, 0.7413], ["O", 0.6598, 0.3832, 0.7543], ["Hf", 0.9203, 0.3741, 0.8633], ["O", 0.6564, 0.3211, 0.6579], ["O", 0.1904, 0.5221, 0.7188], ["O", 0.924, 0.9311, 0.8551], ["Hf", 0.8439, 0.575, 0.7343], ["Hf", 0.1318, 0.5111, 0.7605], ["O", 0.8643, 0.1854, 0.9598], ["O", 0.966, 0.2259, 0.8904], ["O", 0.8152, 0.159, 0.6596], ["O", 0.3797, 0.0994, 0.9097], ["Ga", 0.6943, 0.6874, 0.6783], ["O", 0.9851, 0.492, 0.9588], ["O", 0.1654, 0.8194, 0.9559], ["O", 0.2378, 0.1987, 0.8493], ["Ga", 0.2536, 0.5833, 0.8374], ["Hf", 0.3606, 0.8812, 0.7542], ["Ga", 0.936, 0.2343, 0.7943], ["Ga", 0.1731, 0.7942, 0.8102], ["O", 0.6538, 0.832, 0.9596], ["O", 0.0709, 0.0255, 0.7757], ["O", 0.5, 0.5301, 0.9593], ["O", 0.8873, 0.8599, 0.7002], ["O", 0.354, 0.8354, 0.7099], ["O", 0.6086, 0.2867, 0.8096], ["Hf", 0.5005, 0.8527, 0.9368], ["Ga", 0.8611, 0.7338, 0.7959], ["O", 0.2296, 0.7397, 0.8432], ["O", 0.3671, 0.2375, 0.7668], ["O", 0.0064, 0.0533, 0.657], ["O", 0.4975, 0.8088, 0.7698], ["O", 0.728, 0.1988, 0.8555], ["O", 0.4804, 0.9862, 0.9642], ["Ga", 0.3261, 0.1795, 0.7272], ["O", 0.1492, 0.1259, 0.9042], ["O", 0.5066, 0.5354, 0.7614], ["O", 0.5516, 0.5116, 0.6575], ["O", 0.1745, 0.3484, 0.9579], ["Ga", 0.2922, 0.8737, 0.8754], ["O", 0.9437, 0.5048, 0.7616], ["Hf", 0.9417, 0.9761, 0.7419], ["O", 0.1412, 0.1194, 0.7138], ["Ga", 0.1491, 0.6707, 0.9309], ["O", 0.7124, 0.7687, 0.8054], ["O", 0.6366, 0.0082, 0.8121], ["O", 0.5588, 0.051, 0.7456], ["Ga", 0.3511, 0.9721, 0.6854], ["O", 0.3463, 0.6801, 0.9594], ["O", 0.6883, 0.5306, 0.9122], ["Ga", 0.4481, 0.7786, 0.6842], ["Hf", 0.8127, 0.4832, 0.9335], ["O", 0.1753, 0.8854, 0.6632], ["O", 0.1638, 0.3464, 0.6613], ["O", 0.2781, 0.5588, 0.7963], ["Ga", 0.6588, 0.9974, 0.7714], ["O", 0.036, 0.9927, 0.9605], ["O", 0.7015, 0.6589, 0.861], ["O", 0.5376, 0.6944, 0.7012], ["O", 0.4711, 0.9421, 0.6603], ["Ga", 0.6274, 0.0472, 0.879], ["Ga", 0.501, 0.1389, 0.9414], ["Ga", 0.8118, 0.3153, 0.6746], ["O", 0.8749, 0.7569, 0.7551], ["Ga", 0.1543, 0.4954, 0.6802], ["O", 0.3266, 0.972, 0.7984], ["Ga", 0.8413, 0.0077, 0.6796], ["Hf", 0.6632, 0.4758, 0.8435], ["O", 0.5418, 0.3128, 0.8661], ["Hf", 0.1699, 0.9963, 0.933], ["O", 0.3069, 0.6451, 0.66], ["O", 0.3254, 0.7992, 0.9089], ["O", 0.9966, 0.6666, 0.707], ["O", 0.9852, 0.6472, 0.9116], ["O", 0.6673, 0.9094, 0.8657]]}, "definitions": "The barrier for holes is the channel's valence edge less the insulator's, and that for electrons is the insulator's conduction edge less the channel's. By our own rule, the glass's valence edge passes over one filled level for every 20 anions, which in oxides usually puts it 0.2 to 0.7 eV under the highest, and with nitrogen can put it further. Its conduction edge passes over up to as many empty levels that are spread over fewer than ten atoms.", "run_times": ["r²SCAN and HSE06 on the channel's crystal (4 atoms): 11 s on 16 vCPUs (Intel Xeon).", "melt, quench and vibrations of the glass with PET-MAD, 6 runs (108 atoms): 5,828 to 6,264 s each on 4 vCPUs (AMD EPYC).", "r²SCAN relaxation of the glass in the DFT code, 6 runs (108 atoms): 236 to 1,474 s each on 16 vCPUs (AMD EPYC, Intel Xeon).", "levels of the glass in the DFT code, once with HSE06 and twice with dielectric-dependent PBE0, 6 runs (108 atoms): 441 to 980 s each on 16 vCPUs (AMD EPYC, Intel Xeon).", "melt and quench of the insulator on the channel with PET-MAD, 10 runs (293 atoms): 971 to 2,574 s each on 16 vCPUs (AMD EPYC, Intel Xeon).", "r²SCAN relaxation of the stack in the DFT code, 10 runs (383 atoms): 378 to 1,233 s each on 16 vCPUs (AMD EPYC, Intel Xeon)."]}